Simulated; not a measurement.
{"formula": "SrTiO3", "space_group": "Imma", "property": "point defect", "of": {"defect": "Al on Ti's site"}, "method": {"name": "r²SCAN supercell at one k-point, searched from several starting structures in PBEsol, relaxed in VASP, given its energies by single points in our DFT code, corrected for its size, and set against HSE06's band edges", "program": "VASP 6.6.1 for the supercells' structures, with our DFT code for their energies, our DFT code for the band edges and the permittivity, and pydefect 0.10.1 for the correction", "known_error": "Twenty-four acceptors' levels were 0.26 eV from measured ones on average, and mostly too deep, and localised holes were up to 0.8 eV too deep; formation energies were 0.5 eV off for Schottky and Frenkel pairs, nearly all in halides, and a like calculation of neutral oxygen vacancies was 0.8 eV off. All those tests but the oxygen vacancies' had VASP's energies for the supercells, and not our DFT code's. The cells weren't relaxed again in our DFT code, which would usually change the energies only slightly."}, "notes": ["Charges from +1 to −1 were calculated, in a supercell of 60 atoms whose images lie 9.6 Å apart. There, at one mean-value k-point, away from Γ, VASP relaxed ten defect structures with PBEsol, and then, with r²SCAN, the best at each charge that the defect held. A relaxation stops, often at its first step in the second functional, once it is predicted to gain under 4 meV more in the first or 8 meV in the second, and that gain is counted. One that runs out of steps may have up to 50 meV left. The size correction (after Kumagai and Oba) uses a static permittivity taken as over 200. In our DFT code's perturbation theory with r²SCAN a polar vibration is imaginary, at 91i cm⁻¹, so the crystal has no static permittivity of its own, and that vibration is taken as real and very soft.", "This Al has no valence electron left to give once the defect's charge is −1, so at +1 the further holes are on the host's atoms. Only the nearest neighbours are listed, so longer bonds may be left out. In such a compound of Ti, HSE06's gap may be too wide as well as too narrow, and the levels' depths err with it. The edges' error also passes into the formation energies of charged states, and of those with a shallow or localised carrier.", "The remaining notes are on the crystal's structure and ground state.", "The gap in r²SCAN is typically 20 to 30% too narrow, by our tests."], "caution": "Some of these results are doubtful; see the notes after them.", "structure": {"cell": {"a": 5.522, "b": 7.805, "c": 5.53}, "sites": [["Sr", "4e", 0, 0.25, 0.5003], ["Ti", "4a", 0, 0, 0], ["O", "4e", 0, 0.25, 0.0228], ["O", "8g", 0.25, 0.5115, 0.25]], "relaxed_in": "r²SCAN", "starting_structure": "a calculated one from the Open Quantum Materials Database"}, "values": {"host_band_gap_eV": 3.38, "stable_charges": null, "transition_levels": [{"charges": "0/-1", "above_valence_band_eV": null, "below_conduction_band_eV": null}], "formation_energy_with_fermi_level_at_valence_band_top_eV": {"0": null, "-1": 1.61}, "formation_energy_with_fermi_level_in_mid_gap_eV": -0.08, "growth_for_these_energies": {"favours_the_defect": "most", "chemical_potentials_from_elements_at_0_K_eV": {"Al": -6.88, "Ti": -8.86}, "in_equilibrium_with": ["O₂ gas at 1000 K and 1 bar", "solid Sr₄Ti₃O₁₀ from the Materials Project", "solid Sr₃Al₄O₉ (structure by analogy)"]}, "unpaired_electrons": {"0": 1, "-1": 0}}, "ground_state": {"method": "r²SCAN", "program": "our DFT code", "energy_above_hull_meV_per_atom": 0, "magnetic_order": "none"}, "notes_on_the_results": {"notes": ["By its imaginary polar vibration the perfect crystal would distort at 0 K, and these numbers are for the undistorted form.", "Aligned by the mean electrostatic potential, HSE06's valence-band top lies 0.70 eV below r²SCAN's, and its conduction-band bottom 0.40 eV above r²SCAN's, whose gap is 2.28 eV with the supercell's settings. Unless it is said below, a deep level stays put while those edges move, so its depth changes by that edge's shift.", "The formation energies and levels are from single points in our DFT code with r²SCAN, at the same k-point, on the structures that VASP relaxed: the perfect cell's and the defect's at charges of +1 and −1, and also as the trapped hole distorts it. The elements' energies are our DFT code's too, as the chemical potentials are. The structures, the spins, the orbitals that decide which states count and the relaxation that follows a capture are VASP's. So are r²SCAN's own gap and band edges above.", "At a charge of −1, it has 6 O at 1.94 Å, where Ti had 6 O at 1.96 Å. At a charge of +1, it has 6 O at 1.79 to 1.95 Å, where Ti had 6 O at 1.96 Å, and one O atom has moved 1.0 Å off its site, and two O have formed a bond of 1.54 Å.", "The following capture's numbers are only for information, and aren't settled, since the energy of one of its two charges isn't. At a charge of 0 the defect can capture an electron from the conduction-band bottom, which frees 2.98 eV. The atoms then move, by 2.0 amu^½ Å in mass-weighted distance, and give 0.98 eV to phonons, so the emission peaks at 2.00 eV. Of that relaxation, 0.37 eV is the correction for the cell's size, mostly for the ions' polarisation beyond it. The motion and its forces are only those within the cell. By the forces that set off that motion, the phonons' mean energy is 60 meV, and so the Huang–Rhys factor is 16. That makes the band 0.57 eV wide at half its height in the cold, and 0.63 eV at 300 K. The two states' parabolas cross 1.0 eV up, which is the classical barrier to capture without light. Any error in HSE06's gap passes into these energies. This capture is at the level (0/−1), 0.40 eV above the valence-band top and 2.98 eV below the conduction-band bottom. That isn't among the levels above, since the state at a charge of 0 misses being stable by 0.11 eV where it comes nearest. In that state the hole traps itself. 59% of its orbital is on one O, with 18% in all on two more O nearby. The first O's bond to Ti, of 1.91 Å, lengthens by 0.23 Å, its bond to Al, of 1.93 Å, shortens by 0.03 Å, and its 4 bonds to Sr, of 2.67 to 2.84 Å, change by between −0.01 and +0.06 Å.", "At a charge of +1, but for the move of the valence-band top to HSE06's, holes are bound hardly more deeply than in the perfect crystal, if at all, and may lie on the host. So that charge isn't counted. The charge 0 misses being stable by 0.11 eV. But its hole is taken to move with the valence-band top from r²SCAN to HSE06, which adds 0.70 eV, while those at +1 aren't, in much the same structure. So it may be stable, and its energy and levels aren't settled. Whether a charge more positive than 0 is stable isn't known, since that turns on an energy that this method can't give.", "These numbers aren't settled, and are only for information. The charges that came out stable are +1 and −1. With the Fermi level at the valence-band top, the formation energy came out at 0.60 eV at a charge of +1 and 1.21 eV at 0. A localised carrier's energy is from an orbital of the distorted cell without it, and moves with its band edge from r²SCAN to HSE06. Counted from the valence-band top, the runs put the level (+1/−1) at 0.51 eV.", "O₂ is taken as no richer than at 1000 K and 1 bar, and all else is at 0 K. With the Fermi level less than 1.78 eV below the conduction-band bottom its energy is below zero, so it would form until it had pushed the Fermi level back.", "The remaining notes are on the crystal's structure and ground state.", "The crystal's relaxation began in space group Pnma with 20 atoms in the primitive cell, and ended within 0.03 Å of the higher symmetry of space group Imma."]}, "run_times": {"this_property": ["Our DFT code, r²SCAN single point, 2 runs (10 atoms): 5 s (4×4×4 k-mesh) and 11 s (300 k-points) on 4 vCPUs (Intel Xeon).", "Our DFT code, HSE06 single point with band energies (10 atoms, 4×4×4 k-mesh, bands at 4 k-points): 26 s on 16 vCPUs (Intel Xeon).", "Our DFT code, r²SCAN single point with band energies (10 atoms, 6×6×6 k-mesh, bands at 4 k-points): 8 s on 4 vCPUs (Intel Xeon).", "Our DFT code, r²SCAN DFPT Γ-point phonons, permittivity and Born charges with their ground state (10 atoms, 5×5×5 k-mesh, further k-points of its own for the field's response): 18 s on 16 vCPUs (AMD EPYC).", "pydefect, finite-size charge corrections, 16 runs: 2 to 3 s each on 4 vCPUs (AMD EPYC), summing to 40 s.", "Our DFT code, r²SCAN single point, 4 runs (60 atoms, 1 k-point): from 15 s (charged cell) to 27 s on 4 vCPUs (Intel Xeon), summing to 77 s.", "Our DFT code, r²SCAN single point with band energies (10 atoms, 6×6×6 k-mesh, bands at 16 k-points): 16 s on 4 vCPUs (Intel Xeon).", "Its runs, timed or not, include those on the perfect crystal, and any on an element, but not those behind its hull of competing phases."]}}